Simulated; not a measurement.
{"formula": "GeSi3", "space_group": "P-4m2", "property": "a dopant's or impurity's charge states, levels and formation energy", "of": {"defect": "Re on Ge's site"}, "series": ["Guests on Ge's site in GeSi3 (P-4m2)", "Re on Ge's site in different crystals"], "results": {"r²SCAN": {"method": {"name": "r²SCAN supercell at one k-point, searched from several starting structures in PBEsol, corrected for its size, and set against HSE06's band edges, with the energies of the states that are stable or nearly so from a larger supercell of 96 atoms at four k-points", "program": "VASP 6.6.1 for the supercells and the alignment of the band edges, and our DFT code for the host's permittivities, gap in HSE06 and competing phases, with our own scripts for the search, the relaxations and the size correction", "known_error": "As it's run here, against 33 measured levels of 4d and 5d metals on a site (21 in Si or Ge), this method was 0.18 eV off on average, or 14% of the gap (35% at worst), and mostly too high, where guessing mid-gap is 26% off. Any that it didn't find in the gap (5) count as at its edge. That passed our mark. For impurities of all sorts it missed our pass mark in Ge, since it lacked over a fifth of the levels and it often mistook the change from one guest to another: 29 levels were 24% of the gap off on average, and mostly too high. The tests of the method as it's run here weren't blind: the calculation, and our rules for which values count, were refined after results on those cases had been seen, though nothing was fitted to them. Formation energies were checked only for 8 interstitial 3d metals in Si, and were 0.43 eV (16%) from measured ones on average, and mostly too low.", "formation_energies": "They are VASP's, all shifted by under 0.01 eV, which is our DFT code's difference from it on single points at a charge of −1, each with its own elements. That is because VASP's PAW files here are lighter."}, "values": {"host_band_gap_in_HSE06_eV": 0.92, "stable_charges": [0, -1], "transition_levels": [{"charges": "0/-1", "above_valence_band_eV": 0.34, "below_conduction_band_eV": 0.59}], "formation_energy_with_fermi_level_at_valence_band_top_eV": {"+1": 3.92, "0": 3.9, "-1": 4.23, "-2": 5.93}, "formation_energy_with_fermi_level_in_mid_gap_eV": 3.77, "growth_for_these_energies": {"favours_the_defect": "most", "chemical_potentials_from_elements_at_0_K_eV": {"Re": -1.16, "Ge": 0.0}, "in_equilibrium_with": ["the phases into which the crystal would decompose, in its place", "elemental Ge", "elemental Si", "solid Re₄Si₇ from the Materials Project"]}, "unpaired_electrons": {"0": 1, "-1": 0}}, "bader_charges": {"method": "Bader's partition of r²SCAN's density in our DFT code, on VASP's structures and spins, in units of e. They are usually much smaller than formal charges.", "doubt": "For this defect, or for many in silicon, our DFT code warned of the partition, or left some electrons in basins without a nucleus. So all these charges may be far off.", "by_the_cell's_charge": {"0": {"guest": -1.1, "atom_that_it_replaces": -0.38, "nearest_neighbours": [{"element": "Si", "count": 4, "mean_charge": 0.39, "in_the_perfect_crystal": 0.17}]}, "−1": {"guest": -1.32, "atom_that_it_replaces": -0.38, "nearest_neighbours": [{"element": "Si", "count": 4, "mean_charge": 0.52, "in_the_perfect_crystal": 0.17}]}}}, "second_code": {"method": "Our DFT code repeated the stable states in r²SCAN as single points on VASP's structures and spins, with its own PAW files and its own energies of the elements. It then searched each for a lower electronic state, with the spin free and the atoms held. The structures, the band edges, any change in a larger supercell and any hydrogen-like estimate are taken from the first calculation, so those aren't checked.", "levels_above_valence_band": {"(0/−1)": {"VASP_eV": 0.34, "dft_eV": 0.33, "difference_as_percent_of_the_gap": -0.2}}, "formation_energy_from_the_elements_in_mid_gap": {"VASP_eV": 2.61, "dft_eV": 2.61, "difference_as_percent": 0.1}, "search_by_charge": {"0": "It found no state more than 0.05 eV lower.", "−1": "It found no state more than 0.05 eV lower."}}, "g0w0": {"method": "Our DFT code ran G₀W₀ from r²SCAN, without spin–orbit coupling, on the host's own cell, with a k-mesh of 4×4×3, and on the defect's closed shells, with the supercell's 48 sites and one k-point. A closed shell's quasiparticle gives the level with the atoms held, and our own code corrects that for the cell's size, taking its charge as a point. VASP's energy of the relaxation that follows is added where an electron leaves, and subtracted where one arrives. A level that takes several electrons at once is the mean of its steps. These levels weren't converged in the cell's size or checked against measurements, and a d or f level can depend strongly on the functional from which G₀W₀ starts.", "host's_gap_eV": 1.05, "levels": {"(0/−1)": {"r²SCAN's_level_as_percent_of_HSE06's_gap": 36, "G₀W₀'s_level_above_its_valence_band_eV": 0.38, "as_percent_of_its_gap": 36, "steps": [{"from_charge": -1, "to_charge": 0, "G₀W₀'s_level_with_the_atoms_held_eV": 0.32, "r²SCAN's_relaxation_energy_eV": 0.07, "change_in_a_larger_supercell_eV": -0.01}]}}}}, "HSE06": {"method": {"name": "HSE06 supercell at one k-point, with the atoms relaxed from where r²SCAN left them after a search in PBEsol, and corrected for its size, with r²SCAN's changes of energy in a larger supercell of 96 atoms at four k-points", "program": "Our DFT code, after the semilocal runs in VASP 6.6.1, with our own scripts for the search, the relaxations and the size correction", "known_error": "As it's run here, against 33 measured levels of 4d and 5d metals on a site (21 in Si or Ge), this method was 0.12 eV off on average, or 10% of the gap (32% at worst), and mostly too high, where guessing mid-gap is 26% off. Any that it didn't find in the gap (6) count as at its edge. That passed our mark. For impurities of all sorts it missed our pass mark in Ge, since it lacked over a fifth of the levels and it often mistook the change from one guest to another: 30 levels were 24% of the gap off on average, and mostly too high. The tests of the method as it's run here weren't blind: the calculation, and our rules for which values count, were refined after results on those cases had been seen, though nothing was fitted to them."}, "values": {"host_band_gap_eV": 0.91, "stable_charges": [0, -1], "transition_levels": [{"charges": "0/-1", "above_valence_band_eV": 0.34, "below_conduction_band_eV": 0.58}], "capture_of_a_carrier": {"check_of_the_relaxation_energy": {"method": "r²SCAN in VASP, on its own structures, corrected for each cell's size", "in_the_first_supercell_at_one_k_point_eV": 0.08, "in_96_atoms_with_four_k_points_eV": 0.06}, "charge_before": 0, "captures": "electron", "zero_phonon_line_eV": 0.58, "relaxation_energy_eV": 0.05, "mean_phonon_energy_meV": null, "huang_rhys_factor": null, "classical_barrier_to_nonradiative_capture_eV": null, "emission_peak_if_radiative_eV": 0.52, "emission_width_at_300_K_eV": 0.12}}}, "DD-RSH-CAM": {"method": {"name": "DD-RSH-CAM supercell at one k-point, with the atoms relaxed from where r²SCAN left them after a search in PBEsol, and corrected for its size, with r²SCAN's changes of energy in a larger supercell of 96 atoms at four k-points", "program": "Our DFT code, after the semilocal runs in VASP 6.6.1, with our own scripts for the search, the relaxations and the size correction", "known_error": "As it's run here, against 31 measured levels of 4d and 5d metals on a site (21 in Si or Ge), this method was 0.17 eV off on average, or 13% of the gap (32% at worst), and mostly too high, where guessing mid-gap is 25% off. Any that it didn't find in the gap (6) count as at its edge. That passed our mark. It gave no value for 2 more. For impurities of all sorts it missed our pass mark in Ge, since it lacked over a fifth of the levels and it often mistook the change from one guest to another: 30 levels were 23% of the gap off on average, and mostly too high. The tests of the method as it's run here weren't blind: the calculation, and our rules for which values count, were refined after results on those cases had been seen, though nothing was fitted to them."}, "values": {"host_band_gap_eV": 0.86, "stable_charges": [0, -1], "transition_levels": [{"charges": "0/-1", "above_valence_band_eV": 0.31, "below_conduction_band_eV": 0.55}], "capture_of_a_carrier": {"check_of_the_relaxation_energy": {"method": "r²SCAN in VASP, on its own structures, corrected for each cell's size", "in_the_first_supercell_at_one_k_point_eV": 0.08, "in_96_atoms_with_four_k_points_eV": 0.06}, "charge_before": 0, "captures": "electron", "zero_phonon_line_eV": 0.55, "relaxation_energy_eV": 0.05, "mean_phonon_energy_meV": null, "huang_rhys_factor": null, "classical_barrier_to_nonradiative_capture_eV": null, "emission_peak_if_radiative_eV": 0.5, "emission_width_at_300_K_eV": 0.12}}}}, "formation_energy_from_the_elements_in_mid_gap": {"about": "The guest comes from its element at 0 K, and any atom that it replaces returns to its own, so no compound limits their chemical potentials. The Fermi level is in the middle of HSE06's gap, and each method has its own lowest charge there. The elements have r²SCAN's structures and magnetic orders in each method, but for weak moments and moves worth under 0.05 eV, and any change that r²SCAN found in a larger supercell is added in each. Unless it's noted otherwise, the r²SCAN and rev-vdW-DF2 values are VASP's, shifted by our DFT code's difference from it on single points in r²SCAN. The HSE06 value comes from the same code and supercells as its levels, with no dispersion forces. The rev-vdW-DF2 value comes from single points in VASP on r²SCAN's structures and spins, at each charge within 0.5 eV of the lowest in r²SCAN. HSE06's and rev-vdW-DF2's formation energies haven't been checked against measurements. HSE06's value rests on elemental Re, and a hybrid is poorly suited to a metal with partly filled d bands.", "r²SCAN": {"program": "VASP, shifted towards our DFT code", "charge": -1, "energy_eV": 2.61}, "HSE06": {"program": "our DFT code", "charge": -1, "energy_eV": 2.81, "by_charge_with_fermi_level_at_valence_band_top_eV": {"0": 2.93, "−1": 3.27}}, "rev-vdW-DF2": {"program": "VASP, shifted towards our DFT code", "charge": -1, "energy_eV": 2.57}, "agreement": {"on_the_sign": "they agree", "spread_eV": 0.24, "spread_as_percent_of_the_mean_size": 9}}, "explaining_quantities": {"about": "These are for the first supercell, and the charges that came out stable, except those whose energy is only an estimate. Each functional relaxes from the last one's structure, and stops once it's predicted to gain under 8 meV more (16 in r²SCAN, after its first step), so distances may be a few hundredths of an Å off its own minimum, or still the last one's. One k-point can split bonds that should be equal, by as much as 6% for a soft centre in a narrow gap, and so a splitting of that size doesn't show a real distortion. A guest's move off its site may be false too. Orbitals are Kohn–Sham ones at the supercell's one k-point, which misses the band edges, and count from that functional's own valence-band top with no correction for the cell's charge, so they aren't transition levels. The nearest atoms needn't all be bonded.", "host_band_edges_on_r²SCAN's_structure_with_the_mean_potentials_aligned": {"r²SCAN": {"valence_band_top_eV": 0.0, "conduction_band_bottom_eV": 0.57}, "HSE06": {"valence_band_top_eV": -0.23, "conduction_band_bottom_eV": 0.69}}, "host_static_permittivity_in_r²SCAN_principal_values": [12.4, 12.4, 12.4], "r²SCAN": {"moments_and_shares": "within VASP's atomic spheres", "nearest_atoms_of_the_replaced_atom_Å": {"Si": [2.39, 2.39, 2.4, 2.4]}, "by_charge": {"0": {"nearest_atoms_Å": {"Si": [2.37, 2.38, 2.38, 2.38]}, "guest_off_its_site_Å": 0.02, "largest_move_of_a_host_atom_Å": 0.04, "the_cell's_moment_μB": 1, "moment_on_the_guest_μB": 0.8, "highest_filled_orbital": {"eV": -0.24, "percent_on_the_guest": 67}, "lowest_empty_orbital": {"eV": 0.13, "percent_on_the_guest": 76}}, "-1": {"no_atom_moved_in_this_functional": true, "nearest_atoms_Å": {"Si": [2.33, 2.33, 2.33, 2.33]}, "guest_off_its_site_Å": 0.02, "largest_move_of_a_host_atom_Å": 0.08, "the_cell's_moment_μB": 0, "highest_filled_orbital": {"eV": -0.14, "percent_on_the_guest": 72}, "lowest_empty_orbital": {"eV": 1.08, "percent_on_the_guest": 39}}}}, "HSE06": {"moments_and_shares": "Hirshfeld's and Voronoi's, in our DFT code", "nearest_atoms_of_the_replaced_atom_Å": {"Si": [2.39, 2.39, 2.4, 2.4]}, "by_charge": {"0": {"nearest_atoms_Å": {"Si": [2.36, 2.37, 2.37, 2.37]}, "guest_off_its_site_Å": 0.01, "largest_move_of_a_host_atom_Å": 0.05, "the_cell's_moment_μB": 1, "moment_on_the_guest_μB": 0.81, "highest_filled_orbital": {"eV": -0.39, "percent_on_the_guest": 29}, "lowest_empty_orbital": {"eV": 0.68, "percent_on_the_guest": 48}}, "-1": {"nearest_atoms_Å": {"Si": [2.34, 2.34, 2.34, 2.34]}, "guest_off_its_site_Å": 0.01, "largest_move_of_a_host_atom_Å": 0.06, "the_cell's_moment_μB": 0, "highest_filled_orbital": {"eV": -0.22, "percent_on_the_guest": 44}, "lowest_empty_orbital": {"eV": 1.47, "percent_on_the_guest": 17}}}}, "DD-RSH-CAM": {"moments_and_shares": "Hirshfeld's and Voronoi's, in our DFT code", "nearest_atoms_of_the_replaced_atom_Å": {"Si": [2.39, 2.39, 2.4, 2.4]}, "by_charge": {"0": {"nearest_atoms_Å": {"Si": [2.36, 2.36, 2.36, 2.36]}, "guest_off_its_site_Å": 0.01, "largest_move_of_a_host_atom_Å": 0.06, "the_cell's_moment_μB": 1, "moment_on_the_guest_μB": 0.85, "highest_filled_orbital": {"eV": -0.39, "percent_on_the_guest": 26}, "lowest_empty_orbital": {"eV": 0.65, "percent_on_the_guest": 46}}, "-1": {"no_atom_moved_in_this_functional": true, "nearest_atoms_Å": {"Si": [2.33, 2.33, 2.33, 2.33]}, "guest_off_its_site_Å": 0.02, "largest_move_of_a_host_atom_Å": 0.08, "the_cell's_moment_μB": 0, "highest_filled_orbital": {"eV": -0.28, "percent_on_the_guest": 37}, "lowest_empty_orbital": {"eV": 1.42, "percent_on_the_guest": 15}}}}}, "structure": {"host": {"relaxed_in": "r²SCAN", "relaxed_by": "our DFT code", "cell": {"a": 3.886, "c": 5.493}, "sites": [["Ge", "1a", 0, 0, 0], ["Si", "1c", 0.5, 0.5, 0.5], ["Si", "2g", 0, 0.5, 0.2549]], "starting_structure": "an ordered model of a disordered alloy, made by putting other elements into a structure from the Materials Project or the Crystallography Open Database and relaxing it with the learned potential PET-OMat"}, "defect_in_r²SCAN": {"supercell_vectors_Å": [[-3.886, -7.771, -5.493], [3.886, -7.771, 5.493], [-7.771, 3.886, 5.493]], "the_16_nearest_atoms_from_the_guest_by_charge_Å": {"0": [["Si", 1.91, 0.0, -1.41], ["Si", 0.01, 1.93, 1.39], ["Si", 0.0, -1.93, 1.38], ["Si", -1.91, -0.02, -1.41], ["Si", 1.96, 1.93, 2.73], ["Ge", 3.88, -0.01, -0.01], ["Ge", 0.0, 3.88, -0.03], ["Si", 1.95, -1.95, 2.73], ["Si", -1.95, 1.94, 2.74], ["Ge", -3.88, 0.0, -0.01], ["Ge", 0.0, -3.89, -0.04], ["Si", -1.96, -1.94, 2.74], ["Si", -1.94, 1.95, -2.77], ["Si", 1.94, 1.96, -2.77], ["Si", 1.94, -1.96, -2.77], ["Si", -1.94, -1.97, -2.77]], "-1": [["Si", 0.01, 1.87, 1.39], ["Si", -1.88, -0.03, -1.38], ["Si", 1.89, -0.01, -1.36], ["Si", 0.01, -1.88, 1.37], ["Ge", 0.02, 3.83, 0.0], ["Ge", -3.85, -0.02, 0.01], ["Ge", 0.02, -3.87, -0.01], ["Si", -1.93, 1.93, -2.75], ["Ge", 3.88, -0.01, 0.02], ["Si", -1.92, 1.93, 2.76], ["Si", 1.97, 1.92, -2.74], ["Si", 1.96, 1.94, 2.74], ["Si", 1.96, -1.95, -2.74], ["Si", -1.91, -1.97, 2.76], ["Si", -1.93, -1.98, -2.75], ["Si", 1.95, -1.97, 2.75]]}}}, "notes": {"on all the methods": ["Charges from +3 to −3 were calculated, in a supercell of 48 atoms whose images lie 10.3 Å apart. There, at one mean-value k-point, away from Γ, VASP relaxed 42 defect structures with PBEsol, and then, with r²SCAN, the best at each charge that the defect held. A relaxation stops, often at its first step in the second functional, once it is predicted to gain under 4 meV more in the first or 8 meV in the second (16 after its first step), and that gain is counted. One that runs out of steps may have up to 50 meV left. The size correction (after Kumagai and Oba) uses a static permittivity of 12.4. Of the structures in PBEsol, 12 began from random distortions, at charges of +1, 0 and −1. Where PBEsol left other forms near the best there, the lowest few were relaxed in r²SCAN too. Last, two in PBEsol began from the best structure of a nearby charge. That stage found no clearly lower state that is counted.", "Only the nearest neighbours are listed, so longer bonds may be left out.", "Every value leaves out spin–orbit coupling, which in r²SCAN narrows the host's gap by 0.04 eV (7%). It is strong in the 5d shell of Re, so any level or spin that involves that shell is less sure.", "The host was relaxed with its symmetry kept. On a coarser k-mesh that both codes took, VASP's gap with the supercell's PAW files differs from our DFT code's in HSE06 by +0.010 eV (+1.1%), and in DD-RSH-CAM by +0.031 eV (+3.5%).", "DD-RSH-CAM's share of exact exchange comes from the electronic permittivity in r²SCAN, and wasn't made self-consistent. Fitted to the screening in the random-phase approximation on r²SCAN's bands, its inverse range is 1.23 Å⁻¹.", "The search can still miss a lower structure. In 91 settled defects of a random sample, twelve further random starting structures at each charge that they held lowered the least energy at some Fermi level by over 0.1 eV in 11, in r²SCAN's first supercell. The median of those falls was 0.4 eV (17% of the gap), and the largest 1.9 eV. Counting unstable charges too, 27 of 424 states fell by over 0.1 eV. This record's values include no such further random structures.", "To scale any error here, 0.1 eV is 11% of this crystal's gap in HSE06. The tests and other runs of ours that the methods' notes cite mostly used earlier builds of the programs."], "on r²SCAN": ["Aligned by the mean electrostatic potential, HSE06's valence-band top lies 0.23 eV below r²SCAN's, and its conduction-band bottom 0.12 eV above r²SCAN's, whose gap is 0.57 eV with the supercell's settings. Unless it is said below, a deep level stays put while those edges move, so its depth changes by that edge's shift.", "With r²SCAN, VASP also relaxed the states that are stable or nearly so in a larger supercell, of 96 atoms whose images lie 13.5 Å apart, and corrected them likewise. That changed their energies by +0.18 eV at +1, +0.21 eV at 0 and +0.20 eV at −1. In that cell they and the perfect crystal were last relaxed with four k-points in place of one, which by itself changed their energies by up to 0.14 eV. The results include those changes, while the structures and the relaxation that follows a capture are the first cell's. Any other charge takes the change of the nearest one that was repeated. Counting from the valence-band top, the first cell alone gave (0/−1) at 0.35 eV. A still larger cell might move the formation energy by up to as much again, either way.", "No positive state was found to be stable in the gap (though the crossing (+1/0) lies only 0.02 eV inside the valence band).", "At a charge of 0, with one unpaired electron and 82% of the atoms' spin on one Re, it has 4 Si at 2.38 Å, where Ge had 4 Si at 2.39 Å. At a charge of −1, it has 4 Si at 2.33 Å, where Ge had 4 Si at 2.39 Å.", "These energies put the crystal 8 meV per atom above its competing phases of other formulas, which is within the functional's error, so it is taken as level with them, which narrows the chemical potentials' range or fixes them.", "At a charge of 0 the defect can capture an electron from the conduction-band bottom, which frees 0.59 eV. The atoms then move, by 1.0 amu^½ Å in mass-weighted distance, and give 0.08 eV to phonons, so the emission peaks at 0.50 eV. They relax too little within the cell for the phonons' energy to be told from noise, but by a classical estimate the band is 0.16 eV wide at half its height at 300 K. As it came, that energy is 43 meV, for a Huang–Rhys factor of 2.0, which is only for information. The two states' parabolas cross 0.74 eV up, which is the classical barrier to capture without light. Any error in HSE06's gap passes into these energies. This isn't the light of a transition within Re's own d or f shells, which wasn't calculated. With so little relaxation the barrier can't be told from noise either. In our tests of an earlier version of this method in GaN, emission peaks were 0.15 to 0.9 eV too low, or 4 to 26% of its gap.", "Where Re has a partly filled d or f shell, its levels are less sure, since r²SCAN misplaces such a shell.", "With the Fermi level at the valence-band top, the formation energy is 7.85 eV at a charge of −3. By these runs that charge is never stable, and in a larger cell the defect may not keep it.", "No formation energy is given at a charge of +3, where the spin that lay lowest in PBEsol had some of its charge in a band, so that the one that was kept may be an excited state.", "At a charge of −2, where it isn't stable, the last carriers may be the band's own, which only so small a cell holds near the defect.", "The chemical potentials rest on energies at 0 K in r²SCAN, by our DFT code, of the elements, the host and any competing phases, each relaxed within its symmetry and searched for lower magnetic states in small cells. Those phases were picked from lists of known and predicted crystals by earlier calculations and learned potentials' estimates, so one may have been missed. Unmeasured cells that seem to be only the host with a little of the guest weren't counted."], "on HSE06": ["Our DFT code then relaxed the perfect cell and seven of the defect's structures in HSE06, on the same lattice. The perfect cell's atoms hardly moved. The valence-band top and the gap of 0.91 eV are HSE06's by our DFT code for the crystal's own cell, whose atoms were relaxed likewise, but on a k-mesh and with its symmetry kept. That narrowed the gap by 0.01 eV.", "At each structure's end our DFT code searched for a lower electronic state, with the net spin free. The atoms were held in that search, so it can miss a state that is lower only once they have moved. For the states that count it found none more than 0.03 eV lower.", "With r²SCAN, VASP also relaxed the states that are stable or nearly so in a larger supercell, of 96 atoms whose images lie 13.5 Å apart, and corrected them likewise. That changed their energies by +0.18 eV at +1, +0.21 eV at 0 and +0.20 eV at −1. In that cell they and the perfect crystal were last relaxed with four k-points in place of one, which by itself changed their energies by up to 0.14 eV. HSE06 wasn't run in that cell, and its energies at those charges are given the same changes. Any other charge takes the change of the nearest one that was repeated.", "As the Fermi level rises through the gap, the defect's charge goes from 0 to −1. (0/−1) lies 0.34 eV above the valence-band top and 0.58 eV below the conduction-band bottom. No positive state was found to be stable in the gap (though the crossing (+1/0) lies only 0.09 eV inside the valence band).", "Counting from the valence-band top, the study from r²SCAN's energies, in HSE06's gap of 0.92 eV on r²SCAN's structure, has (0/−1) at 0.34 eV.", "At a charge of 0, with one unpaired electron and 80% of the atoms' spin on one Re, it has 4 Si at 2.37 Å, where Ge had 4 Si at 2.39 Å. At a charge of −1, it has 4 Si at 2.34 Å, where Ge had 4 Si at 2.39 Å.", "The defect's own relaxation in HSE06 gained 0.02 eV at +3, 0.01 eV at +1, 0.00 eV at 0, 0.00 eV at −1, 0.01 eV at −2 and 0.01 eV at −3.", "At a charge of 0 the defect can capture an electron from the conduction-band bottom, which frees 0.58 eV. The atoms then move, by 0.6 amu^½ Å in mass-weighted distance, and give 0.05 eV to phonons, so the emission peaks at 0.52 eV. They relax too little within the cell for the phonons' energy to be told from noise, but by a classical estimate the band is 0.12 eV wide at half its height at 300 K. As it came, that energy is 45 meV, for a Huang–Rhys factor of 1.1, which is only for information. The two states' parabolas cross 1.3 eV up, which is the classical barrier to capture without light. Any error in HSE06's gap passes into these energies. This isn't the light of a transition within Re's own d or f shells, which wasn't calculated. With so little relaxation the barrier can't be told from noise either. This hybrid's light, as it's calculated here, wasn't checked against measurement.", "Where Re has a partly filled d or f shell, its levels are less sure, since its starting structures and spins come from semilocal functionals, and a hybrid too can misplace such a shell."], "on DD-RSH-CAM": ["Our DFT code then relaxed the perfect cell and seven of the defect's structures in DD-RSH-CAM, on the same lattice. The perfect cell's atoms hardly moved. The valence-band top and the gap of 0.86 eV are DD-RSH-CAM's by our DFT code for the crystal's own cell, whose atoms were relaxed likewise, but on a k-mesh and with its symmetry kept. That narrowed the gap by 0.03 eV. DD-RSH-CAM's share of exact exchange falls from 100% at short range to 8% at long range, which is the inverse of the crystal's electronic permittivity, and is half way between at 0.4 Å.", "At each structure's end our DFT code searched for a lower electronic state, with the net spin free. The atoms were held in that search, so it can miss a state that is lower only once they have moved. At a charge of +3 it found a state 0.12 eV lower, with a net moment of 2.0 μB, which isn't counted, since a carrier is in a band or a wide orbital there, which gains too much by exchange with itself in so small a cell.", "With r²SCAN, VASP also relaxed the states that are stable or nearly so in a larger supercell, of 96 atoms whose images lie 13.5 Å apart, and corrected them likewise. That changed their energies by +0.18 eV at +1, +0.21 eV at 0 and +0.20 eV at −1. In that cell they and the perfect crystal were last relaxed with four k-points in place of one, which by itself changed their energies by up to 0.14 eV. DD-RSH-CAM wasn't run in that cell, and its energies at those charges are given the same changes. Any other charge takes the change of the nearest one that was repeated.", "As the Fermi level rises through the gap, the defect's charge goes from 0 to −1. (0/−1) lies 0.31 eV above the valence-band top and 0.55 eV below the conduction-band bottom. No positive state was found to be stable in the gap (though the crossing (+1/0) lies only 0.05 eV inside the valence band).", "Counting from the valence-band top, the study from r²SCAN's energies, in HSE06's gap of 0.9 eV, has (0/−1) at 0.34 eV. That puts (0/−1) 0.59 eV below HSE06's conduction-band bottom.", "At a charge of 0, with one unpaired electron and 83% of the atoms' spin on one Re, it has 4 Si at 2.36 Å, where Ge had 4 Si at 2.39 Å. At a charge of −1, it has 4 Si at 2.33 Å, where Ge had 4 Si at 2.39 Å.", "The defect's own relaxation in DD-RSH-CAM gained 0.02 eV at +3, 0.01 eV at +1, 0.01 eV at 0, 0.00 eV at −1, 0.00 eV at −2 and 0.01 eV at −3.", "At a charge of 0 the defect can capture an electron from the conduction-band bottom, which frees 0.55 eV. The atoms then move, by 0.7 amu^½ Å in mass-weighted distance, and give 0.05 eV to phonons, so the emission peaks at 0.50 eV. They relax too little within the cell for the phonons' energy to be told from noise, but by a classical estimate the band is 0.12 eV wide at half its height at 300 K. As it came, that energy is 45 meV, for a Huang–Rhys factor of 1.1, which is only for information. The two states' parabolas cross 1.3 eV up, which is the classical barrier to capture without light. Any error in DD-RSH-CAM's gap passes into these energies. This isn't the light of a transition within Re's own d or f shells, which wasn't calculated. With so little relaxation the barrier can't be told from noise either. This hybrid's light, as it's calculated here, wasn't checked against measurement.", "Where Re has a partly filled d or f shell, its levels are less sure, since its starting structures and spins come from semilocal functionals, and a hybrid too can misplace such a shell."]}, "run_times": ["HSE06 single point, with a search for lower states, in our DFT code, 2 runs (48 atoms): 57 to 103 s each on 8 vCPUs (Intel Xeon).", "HSE06 relaxation, with a search for lower states, in our DFT code, 8 runs (48 atoms): 117 to 716 s each on 8 vCPUs (AMD EPYC, Intel Xeon).", "HSE06 band edges of the host in our DFT code, 2 runs (4 atoms): 7 to 33 s each on 16 vCPUs (Intel Xeon).", "HSE06 relaxation of the host's own cell in our DFT code (4 atoms): 11 s on 8 vCPUs (Intel Xeon).", "DD-RSH-CAM single point, with a search for lower states, in our DFT code, 2 runs (48 atoms): 60 to 131 s each on 8 vCPUs (AMD EPYC, Intel Xeon).", "DD-RSH-CAM relaxation, with a search for lower states, in our DFT code, 8 runs (48 atoms): 64 to 1,496 s each on 8 vCPUs (AMD EPYC, Intel Xeon).", "DD-RSH-CAM band edges of the host in our DFT code, 2 runs (4 atoms): 8 to 38 s each on 16 vCPUs (Intel Xeon).", "DD-RSH-CAM relaxation of the host's own cell in our DFT code (4 atoms): 11 s on 8 vCPUs (AMD EPYC).", "HSE06 single point of a reference in our DFT code, 2 runs (2 atoms): 20 s each on 8 vCPUs (AMD EPYC).", "r²SCAN single point, with a search for lower states, in our DFT code, 3 runs (48 atoms): 41 to 150 s each on 8 vCPUs (AMD EPYC, Intel Xeon).", "r²SCAN single point of a reference in our DFT code, 2 runs (2 atoms): 3 to 13 s each on 8 vCPUs (AMD EPYC, Intel Xeon).", "G₀W₀ of the host in our DFT code (4 atoms): 34 s on 16 vCPUs (Intel Xeon).", "G₀W₀ of a doped supercell in our DFT code (48 atoms): 25 s on 16 vCPUs (Intel Xeon)."]}